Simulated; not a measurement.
{"step": "PF2* → PF* + F*", "face": "CoSi(100)", "about": "Part of a network of reactions for the thermal atomic layer deposition of CoSi on itself. The slab was cut from the crystal at rev-vdW-DF2's lattice (a = 4.419 Å), and is 7.5 Å thick, with its lowest 50% of atoms held and Co and Si outermost. In rev-vdW-DF2 it had the lowest surface energy, by only 1 to 3%, of 29 endings of 6 low-index faces that aren't polar, each in its smallest cell, at chemical potentials midway between those of the film's equilibria with its two neighbouring solids. In rev-vdW-DF2's tests of this slab with Cl, CO and an adatom, a finer k-mesh than the energies' moved an energy of adsorption by up to 0.008 eV (0.5%), a wider cell (where the site was the same) by 0.005 eV (0.3%), and more held layers by 0.01 eV (0.7%), where the percentages are of those energies' mean size. The clean slab has no moment in rev-vdW-DF2, but r²SCAN+rVV10 has a magnetic state that is 20 meV an atom lower, which isn't used.", "method": "Plane-wave PAW DFT in our DFT code. rev-vdW-DF2 made the structures and vibrations, from starts that learned potentials proposed, and r²SCAN+rVV10, optB88-vdW and RPBE are single points on those structures. optB88-vdW is close kin to rev-vdW-DF2, so their agreement shows little, and RPBE has no dispersion, so it binds large fragments too weakly. A star marks what is adsorbed. Each fragment is alone in its cell on a clean face, where a film that grows is crowded and rough. Energies are electronic, with no zero-point energy unless they say so. The slab is Co48Si48, with its lowest 48 atoms held, in a cell of 1.17 nm² by 22.5 Å, with a dipole correction. Its k-mesh is 2×2 shifted for structures and 3×3 for energies, which are extrapolated from a Gaussian smearing of 0.2 eV. Each energy had a search for lower electronic states. rev-vdW-DF2's also tested for a magnet, and the other methods have spin only where it found one. Wavenumbers are with the slab held still, so by the reduced mass the stretch of a bond to one of its atoms is too low, by up to about half where that atom is much the lighter. Reactants and products are each at their lowest found, and apart, from runs that aren't among those timed here. Atoms count as bonded within 1.22 times the sum of their covalent radii plus 0.1 Å, and hollows of different stacking aren't told apart.", "search": "The learned potential PET-MAD began 18 scans and 40 guesses with the bonds half made, and refined the lowest, which it also tried at 24 other places. Another learned potential climbed from 32 copies of the lowest tops. DFT tried 4 of the lowest paths, and a lower one may exist. Moves between sites and conformers are taken to be faster than the step. One calculator jumped between all these structures, which is the likely cause of any warning on its trajectory's energy.", "known_errors": ["Against 15 barriers of small molecules on Ru, Rh, Ir and NiAl, derived from measurements (three are those of functionals that match molecular beams, one of them RPBE), the mean absolute error was 0.41 eV (46% of the mean size) in rev-vdW-DF2, 0.50 (55%) in r²SCAN+rVV10, 0.35 (39%) in optB88-vdW and 0.16 (18%) in RPBE. On average rev-vdW-DF2 put the 7 from the gas 0.56 eV (77%) too low, the 5 splittings on the surface 0.29 eV (31%) too low and the 3 recombinations 0.28 eV (22%) too high. In rev-vdW-DF2, 29 differences between them of over 0.2 eV (0.87 on average) were 58% off, and 86% had the right sign. So rev-vdW-DF2 missed our pass mark (0.2 eV and 25%, with differences under 50% off and 85% right in sign). RPBE met it. Trends between faces are barely tested. No measured case had a halogen, a precursor or a large ligand, or was on Mo or a silicide.", "A random 162 steps were searched again on PET-MAD alone, about three times as hard and from another seed. In rev-vdW-DF2 its top was over 0.1 eV lower (about 14% of a typical barrier) in 24, and that much higher in 11. Only 10 of the lower ones were converged saddles that lead to the products, and those were at most 0.5 eV lower.", "As a test of the program alone, VASP made r²SCAN+rVV10 single points on the same structures for 1099 steps of smaller fragments without spin. Its barriers differed from our DFT code's by a mean 0.004 eV (0.6% of their mean size), and by at most 0.03."], "outcome": "The top is a saddle that was converged on DFT's forces, with a negative curvature along its mode. DFT relaxations from its two sides gave the structures before and after it. Those could stop at 0.05 eV/Å, so either may be a shelf and no true minimum.", "top_above_the_reactants_eV": {"rev-vdW-DF2": 0.36, "r²SCAN+rVV10": 0.58, "optB88-vdW": 0.33, "RPBE": 0.39, "range": "0.25 eV, 60% of their mean size (0.25 eV without RPBE)"}, "reaction_energy_eV": {"rev-vdW-DF2": -0.38, "r²SCAN+rVV10": -0.29, "optB88-vdW": -0.45, "RPBE": -0.38, "range": "0.16 eV, 43% of their mean size (0.16 eV without RPBE)", "signs": "agree"}, "rates": {"about": "By transition-state theory, at kT/h over the highest in free energy of the top and the two sides, with no tunnelling, diffusion or count of equivalent paths. Where two fragments meet, a constant is per site, and is to be multiplied by both coverages. The adsorbate's atoms vibrate harmonically on a rigid slab, with imaginary modes and those under 50 cm⁻¹ raised to that, which understates the entropy of what is loosely bound.", "°C": [200, 300, 400], "forward": {"rev-vdW-DF2_zero_point_change_to_the_top_eV": -0.05, "rev-vdW-DF2_prefactor_over_the_top_at_300_°C_per_s": "1.1e+13", "log10_rate_constant_per_s": {"rev-vdW-DF2": [9.6, 10.2, 10.7], "r²SCAN+rVV10": [7.2, 8.3, 9.0], "optB88-vdW": [10.0, 10.6, 11.0], "RPBE": [9.3, 10.0, 10.5], "range": [2.8, 2.3, 2.0], "range_without_RPBE": [2.8, 2.3, 2.0]}}, "backward": {"rev-vdW-DF2_zero_point_change_to_the_top_eV": -0.01, "rev-vdW-DF2_prefactor_over_the_top_at_300_°C_per_s": "4.0e+12", "log10_rate_constant_per_s": {"rev-vdW-DF2": [4.8, 6.2, 7.1], "r²SCAN+rVV10": [3.4, 5.0, 6.1], "optB88-vdW": [4.5, 5.9, 6.9], "RPBE": [4.5, 5.9, 6.9], "range": [1.4, 1.2, 1.0], "range_without_RPBE": [1.4, 1.2, 1.0]}}}, "in_rev-vdW-DF2": {"apart": {"PF2*": "P to 1 Co and 1 Si", "F*": "F to 1 Si", "PF*": "P to 1 Co and 1 Si"}, "along_the_path": {"before": {"eV_against_the_top_on_the_structures_mesh": -0.14, "parting_F1–P2_Å": 1.63, "bonded": "P to 1 Co"}, "top": {"eV_against_the_top_on_the_structures_mesh": 0.0, "parting_F1–P2_Å": 1.79, "bonded": "F to 1 Si; P to 1 Co and 1 Si"}, "after": {"eV_against_the_top_on_the_structures_mesh": -0.36, "parting_F1–P2_Å": 2.93, "bonded": "F to 1 Si; P to 1 Co"}}, "at_the_top": {"bonds_to_the_slab_Å": {"F1–Si(s)": [2.12], "P2–Co(s)": [2.11], "P2–Si(s)": [2.86]}, "own_bonds_Å": {"F1–P2": 1.79, "P2–F3": 1.62}, "bader_charge_e": -0.34, "bader_charges_e": {"F1": -0.79, "P2": 1.25, "F3": -0.8}, "work_function_eV": {"clean": 4.79, "with_it": 5.08}, "d_band_centre_of_the_bonded_atoms_when_clean_eV": -1.05, "largest_move_of_a_slab_atom_Å": 0.13, "wavenumbers_cm-1": "105i 43 75 147 187 307 318 450 723", "structure_Å": "F1 0.00 0.00 2.12; P2 1.65 -0.70 2.11; F3 1.09 -2.10 2.73; Si(s) -0.07 0.21 0.02; Co(s) 2.08 -0.84 0.06"}}, "run_times": ["a search for a fragment's poses with the learned potential PET-MAD (99 atoms): 520 s on 16 vCPUs (Intel Xeon).", "a search for a step's saddles with the learned potential PET-MAD (99 atoms): 1,578 s on 16 vCPUs (Intel Xeon).", "rev-vdW-DF2 search for a saddle and its ends in our DFT code, with the learned potential PET-MAD choosing the steps, 2 runs (99 atoms): 286 to 653 s each on 16 vCPUs (AMD EPYC).", "rev-vdW-DF2 relaxation of a slab in our DFT code (96 atoms): 26 s on 16 vCPUs (AMD EPYC).", "rev-vdW-DF2 single point on a slab in our DFT code, with a search for lower electronic states, 3 runs (96 to 99 atoms): 20 to 668 s each on 16 vCPUs (AMD EPYC, Intel Xeon).", "r²SCAN+rVV10 single point on a slab in our DFT code, with a search for lower electronic states, 2 runs (96 to 99 atoms): 135 to 140 s each on 16 vCPUs (AMD EPYC).", "optB88-vdW single point on a slab in our DFT code, with a search for lower electronic states, 2 runs (96 to 99 atoms): 38 to 61 s each on 16 vCPUs (AMD EPYC).", "RPBE single point on a slab in our DFT code, with a search for lower electronic states, 2 runs (96 to 99 atoms): 33 to 35 s each on 16 vCPUs (AMD EPYC).", "searches for saddles and their ends with a learned potential, and not DFT (99 atoms): 11 s on one shared H100.", "rev-vdW-DF2 force constants of an adsorbate by finite differences in our DFT code (99 atoms): 604 s on 16 vCPUs (AMD EPYC)."]}